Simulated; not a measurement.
{"formula": "Ti2Nb5Ru", "space_group": "Pbam", "property": "relaxed structure and formation energy", "method": {"name": "r²SCAN", "program": "dft", "known_error": "On alloys and other crystals with few anions or none in our tests, it missed measured formation enthalpies by 0.05 eV per atom and volumes by 1.5% on average. Its competing phases and elements may have used any of our builds. Put on one zero, their energies agreed within 0.13 meV per atom in nine of ten, but about one magnetic run in fifty ended in another state."}, "notes": ["A learned potential took the relaxation's first steps, and DFT finished it. No distortion of lower symmetry was looked for, except any that an order of spins or orbitals brings, so the crystal may be unstable against one.", "The hull is built from a list of measured and predicted phases of these elements, in the same method. Most of those were relaxed by a learned potential and then loosely by DFT, which in a few left the potential's cell as it was.", "In our tests the cohesive energies of 22 transition metals missed by 0.4 eV per atom on average, and a compound carries its elements' errors in proportion.", "The states at the Fermi level are averaged over about 0.1 eV.", "A label such as Nb1 counts that element's sites, in the structure's order.", "The formation energy is relative to ω-Ti (lower in r²SCAN than its usual form), bcc Nb and hcp Ru.", "Our list of phases has no other structure of this formula, so none was compared."], "values": {"formation_energy_eV_per_atom": -0.142, "energy_above_hull_meV_per_atom": 73, "cohesive_energy_eV_per_atom": 6.12, "band_gap_eV": 0.0, "states_at_fermi_level_per_eV_per_atom": 1.2, "unenhanced_sommerfeld_coefficient_mJ_per_K2_per_mol_of_atoms": 2.83, "density_g_per_cm3": 8.06, "volume_Å3_per_atom": 17.03, "magnetic_order": "none", "dimensions_of_bonding": 3, "is_polar": false, "nearest_neighbours_Å": {"Ti–Ru": 2.65, "Nb–Nb": 2.77}, "neighbours": {"Ti": "2 Ru at 2.65 Å, 10 Nb at 2.86 to 3.38 Å and 2 Ti at 3.20 Å", "Nb1": "8 Nb (4 at 2.77, 2 at 3.20 and 2 at 3.25 Å), 4 Ti at 2.86 Å and 2 Ru at 3.26 Å", "Nb2": "8 Nb (4 at 2.77, 2 at 2.86 and 2 at 3.20 Å), 2 Ru at 2.83 Å and 4 Ti (1 at 3.13, 1 at 3.16 and 2 at 3.38 Å)", "Nb3": "9 Nb at 2.77 to 3.26 Å, 4 Ti (2 at 2.86 and 2 at 2.88 Å) and 1 Ru at 3.28 Å", "Ru": "4 Ti at 2.65 Å, 8 Nb (4 at 2.83, 2 at 3.26 and 2 at 3.28 Å) and 2 Ru at 3.20 Å"}, "lowest_mixture_of_other_formulas": [{"formula": "Nb", "share_of_atoms": 0.625}, {"formula": "Ti3Ru2", "space_group": "I4/mmm", "share_of_atoms": 0.25, "formation_energy_eV_per_atom": -0.688, "structure_is_from": "our own calculations"}, {"formula": "Ti4Ru", "space_group": "R-3m", "share_of_atoms": 0.125, "formation_energy_eV_per_atom": -0.348, "structure_is_by_analogy": true}], "energy_above_that_mixture_meV_per_atom": 73}, "structure": {"cell": {"a": 6.516, "b": 13.052, "c": 3.204}, "sites": [["Ti", "4g", 0.222, 0.3827, 0], ["Nb", "2b", 0, 0, 0.5], ["Nb", "4g", 0.2413, 0.1238, 0], ["Nb", "4h", 0.0232, 0.7512, 0.5], ["Ru", "2d", 0, 0.5, 0.5]], "relaxed_in": "r²SCAN", "before_relaxation": {"source": "a calculated one from the Alexandria database", "space_group": "Pbam", "cell": {"a": 6.534, "b": 13.094, "c": 3.219}, "sites": [["Ti", "4g", 0.2255, 0.3818, 0], ["Nb", "2b", 0, 0, 0.5], ["Nb", "4g", 0.2428, 0.1238, 0], ["Nb", "4h", 0.02, 0.7509, 0.5], ["Ru", "2d", 0, 0.5, 0.5]]}}, "notes_on_the_results": {"notes": ["No lower state came from starting with parallel or opposed spins."]}, "run_times": {"relaxation_and_ground_state": ["The learned potential PET-MAD, first guess at the structure, which DFT may not use (16 atoms): 13 s on 4 vCPUs (AMD EPYC).", "r²SCAN single point, 3 runs (16 atoms): from 19 s (128 k-points, light settings) to 31 s (36 k-points, spin-polarised) on 4 vCPUs (Intel Xeon), summing to 76 s.", "r²SCAN single point, 18 runs: from 8 s (16 atoms, 112 k-points, spin-polarised, light settings) to 34 s (32 atoms, 64 k-points, spin-polarised, light settings) on 16 vCPUs, summing to 5.1 min.", "r²SCAN relaxation (16 atoms, 128 k-points, 5 steps): 40 s on 16 vCPUs (AMD EPYC).", "r²SCAN single point with band energies (16 atoms, 180 k-points, bands at 153 k-points): 28 s on 16 vCPUs (Intel Xeon).", "Together these used 1.8 vCPU-hours."]}}